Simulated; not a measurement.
{"formula": "NbOIBrCl", "space_group": "C2", "property": "effective masses", "method": {"name": "r²SCAN+rVV10 without spin–orbit coupling or phonons, as the bare bands' conductivity masses, averaged over each edge's carriers at 300 K", "program": "The DFT code and BoltzTraP2 26.3.1"}, "notes": ["A carrier's mass is the harmonic mean over directions.", "The distance to the next band is the least at one k-point, among the states within 0.1 eV of the edge.", "Spin–orbit coupling on its heavy atoms can change the masses markedly.", "Values are capped at 50 mₑ. A heavier mass is only rough, and the interpolation's noise can make it far too light.", "Coordinates of k are in the reciprocal axes of the conventional cell.", "The remaining notes are on the crystal's structure and ground state.", "The gap of a halide in r²SCAN+rVV10 is typically 25 to 35% too narrow, by our tests.", "With spin–orbit coupling a gap in r²SCAN+rVV10 is usually too narrow, so it needn't be nearer the real one than the gap without."], "caution": "Some of these results are doubtful; see the notes after them.", "values": {"electron_mass_mₑ": 6.9, "electron_masses_by_direction_mₑ": {"at 12° from c": 4.8, "along b": 8.1, "at 12° from the normal to the bc plane": 9.8}, "electron_density_of_states_mass_mₑ": 7.9, "effective_density_of_conduction_states_at_300_K_per_cm3": 5.6e+20, "conduction_bottom_at": "near k = (0.29, 0, −0.01)", "distance_to_the_next_conduction_band_eV": 0.03, "hole_mass_mₑ": 3.0, "hole_masses_by_direction_mₑ": {"along b": 1.1, "at 19° from the normal to the ab plane": 39, "at 19° from a": "over 50"}, "hole_density_of_states_mass_mₑ": 6.0, "effective_density_of_valence_states_at_300_K_per_cm3": 3.7e+20, "valence_top_at": "near k = (0.29, 0, −0.01)", "distance_to_the_next_valence_band_eV": 0.03}, "structure": {"cell": {"a": 14.048, "b": 3.879, "c": 11.758, "beta": 121.7}, "sites": [["Nb", "4c", 0.1232, 0, 0.1873], ["O", "4c", 0.115, 0.5366, 0.173], ["I", "4c", 0.1579, 0.5421, 0.7101], ["Br", "4c", 0.1157, 0.0436, 0.3896], ["Cl", "4c", 0.0902, 0.0492, 0.953]], "relaxed_in": "r²SCAN+rVV10", "starting_structure": "a calculated one from the Open Quantum Materials Database"}, "ground_state": {"method": "r²SCAN+rVV10", "program": "dft", "energy_above_hull_meV_per_atom": 3, "magnetic_order": "none"}, "notes_on_the_results": {"notes": ["Holes, whose edge lies at a point near k = (0.29, 0, −0.01): 1.06 mₑ along b, 38.9 at 19° from the normal to the ab plane and 56 at 19° from a, with a harmonic mean of 3.04. Their density-of-states mass, with all bands and valleys, is 6.02 mₑ. At the edge's own wavevector, the next band lies 0.05 eV lower. Among the states within 0.1 eV of the edge, that vertical distance falls to about 0.03 eV."], "on_the_method": {"known_error": "We have no test on bands as narrow as its electrons' and holes', whose masses depend strongly on the functional, and whose real carriers often hop as small polarons."}}, "run_times": {"this_property": ["r²SCAN+rVV10 single point with band energies, 5 runs (10 atoms, 36 k-points): from 11 s (bands at 279 k-points) to 30 s (bands at 320 k-points) on 16 vCPUs, summing to 1.8 min.", "r²SCAN+rVV10 single point with band energies (10 atoms, 36 k-points, bands at 2 k-points): 11 s on 4 vCPUs (Intel Xeon).", "BoltzTraP2, band interpolation and Boltzmann transport (10 atoms, 5 bands, 575 irreducible k-points): 7 s on 4 vCPUs (AMD EPYC).", "Together these used 30 vCPU-minutes."]}}